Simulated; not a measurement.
{"material": "amorphous Zr₀.₆Nd₀.₄O₁.₈ on GaN", "family": "amorphous insulators on GaN and silicon carbide", "design": {"channel": "GaN", "host": "Zr", "guest": "Nd", "share": 0.4, "nitrogen": 0}, "what": "one cell of amorphous Zr₀.₆Nd₀.₄O₁.₈", "formula": "Nd14Zr21O63", "method": "Quenched from the melt with the learned potential PET-MAD, which also gave the vibrations, and relaxed with its cell in r²SCAN (our DFT code). The gap with vibrations is from one snapshot, so its difference from the gap at rest is noisy. A gap is at Γ. It passes over one filled level for every 20 anions, and up to as many empty ones that are spread over fewer than ten atoms. The optical permittivity is from r²SCAN in VASP.", "check_against_measurements": {"summary": "Barriers for holes were compared with 18 photoemission values from three groups, mostly of simple oxides on GaN. A change of insulator within one group's values was 0.63 eV off, against 1.03 eV for predicting no change, but among the metal oxides alone it was hardly better than predicting no change. Barriers for electrons failed the same check (1.6 eV off, no better than no change), and oxynitrides, the interface's own dipole and the other properties are unchecked.", "properties": {"barrier for holes": {"bar": "missed, with an error in a change of 0.63 eV, where 0.5 was allowed and predicting no change gives 1.03", "least_change_taken_as_resolved": "0.65 eV"}}, "failed": {"barrier for electrons": "an error in a change of 1.63 eV, against a bar of 0.50 and 1.60 for predicting no change"}}, "known_limit": "Against 12 measured cases on GaN and SiC, ten of this method's conduction edges were within about 0.8 eV, as often high as low. MgO's was about 3 eV too low, and that of an oxide of Al and Ti 1.5 eV too high. So a change in the barrier for electrons between insulators was no better than predicting none. Where our DFT code holds a lanthanide's 4f shell in the core, it uses pslibrary's PAW files with an added f projector. That projector was set by agreement with VASP, so a repeat in VASP isn't wholly independent.", "caveats": ["The learned potential treated Nd as La. DFT has Nd with its 4f shell in the core, so the edges leave out any 4f levels.", "By our own rule, a cell is partly crystallised if its cations' strongest Bragg peak is over half a perfect crystal's. Glassy ones have 0.15 to 0.4 of it, and some lie between.", "The hybrid's gaps of these glasses can miss those of real films by about 2 eV either way. Silica's is 9.9 eV against a measured 8.9 (Afanas'ev and Stesmans, 2000), and MgO's barriers on GaN are 2.3 eV for holes and 0.1 for electrons, against a measured 1.2 and 2.8 (Supardan and colleagues, 2019)."], "quench_ps": 13.8, "partly_crystallised": false, "density_g_cm3": 6.016, "optical_permittivity_zz": 4.384, "gap_ev": {"r2scan": 4.205, "hse06": 5.261, "dielectric_dependent_pbe0": 5.819, "dielectric_dependent_pbe0_with_vibrations": 5.55}, "cations": {"Nd": {"anions_around": 7.429, "median_bond_angstrom": 2.462}, "Zr": {"anions_around": 6.286, "median_bond_angstrom": 2.118}}, "largest_force_left_ev_angstrom": 0.036, "structure_from_learned_potential": {"lattice_angstrom": [[11.243, 0.0, 0.0], [0.0, 11.243, 0.0], [0.0, 0.0, 11.243]], "sites_fractional": [["O", 0.0556, 0.9731, 0.4306], ["Nd", 0.6196, 0.0155, 0.9982], ["Zr", 0.1056, 0.1617, 0.7304], ["Nd", 0.2805, 0.3717, 0.2282], ["O", 0.4786, 0.2443, 0.9017], ["O", 0.0533, 0.5308, 0.0624], ["O", 0.1008, 0.8053, 0.8366], ["Nd", 0.677, 0.7358, 0.8689], ["Nd", 0.626, 0.9287, 0.6116], ["Zr", 0.4097, 0.6071, 0.0434], ["O", 0.9964, 0.714, 0.1761], ["O", 0.6375, 0.1647, 0.6819], ["Zr", 0.761, 0.3449, 0.3223], ["Zr", 0.4567, 0.1495, 0.7118], ["O", 0.2083, 0.1707, 0.5839], ["O", 0.9413, 0.7898, 0.5249], ["O", 0.5438, 0.765, 0.7083], ["O", 0.8678, 0.3438, 0.4661], ["Zr", 0.8673, 0.8372, 0.1013], ["O", 0.2946, 0.0812, 0.7978], ["Zr", 0.5486, 0.3217, 0.083], ["Nd", 0.2593, 0.9527, 0.5235], ["O", 0.6857, 0.3668, 0.9813], ["O", 0.2965, 0.0134, 0.0311], ["O", 0.6418, 0.2709, 0.4568], ["Zr", 0.775, 0.2207, 0.5785], ["O", 0.031, 0.8955, 0.0338], ["O", 0.306, 0.045, 0.3266], ["O", 0.452, 0.0512, 0.5594], ["Zr", 0.9342, 0.9636, 0.5697], ["O", 0.4239, 0.7069, 0.1998], ["O", 0.0904, 0.5624, 0.8398], ["Zr", 0.2101, 0.9895, 0.1886], ["O", 0.9476, 0.1527, 0.6108], ["O", 0.6437, 0.2408, 0.2113], ["O", 0.4044, 0.2137, 0.1244], ["Nd", 0.8196, 0.5293, 0.0265], ["O", 0.6153, 0.9778, 0.2606], ["O", 0.0681, 0.3463, 0.6842], ["O", 0.1706, 0.2624, 0.0426], ["O", 0.7287, 0.7156, 0.1163], ["Zr", 0.0861, 0.7055, 0.9936], ["O", 0.0102, 0.0987, 0.881], ["O", 0.07, 0.3493, 0.2492], ["O", 0.295, 0.4698, 0.0193], ["Nd", 0.1159, 0.6854, 0.6632], ["O", 0.8671, 0.1915, 0.2913], ["O", 0.8559, 0.4433, 0.2069], ["Nd", 0.6063, 0.7579, 0.2849], ["O", 0.4133, 0.5713, 0.431], ["O", 0.9051, 0.7166, 0.9514], ["Zr", 0.3104, 0.183, 0.9611], ["O", 0.1961, 0.3754, 0.455], ["O", 0.189, 0.8272, 0.2548], ["O", 0.3069, 0.7967, 0.6709], ["O", 0.5319, 0.8432, 0.9841], ["O", 0.6648, 0.4974, 0.3778], ["O", 0.7839, 0.9084, 0.9402], ["Nd", 0.9669, 0.201, 0.0845], ["O", 0.0807, 0.0977, 0.2138], ["O", 0.8189, 0.0291, 0.1186], ["O", 0.8603, 0.8703, 0.2908], ["O", 0.1738, 0.7429, 0.4626], ["O", 0.424, 0.3225, 0.3644], ["Zr", 0.2487, 0.3742, 0.6165], ["Zr", 0.925, 0.4434, 0.7562], ["Zr", 0.7835, 0.0323, 0.2927], ["Zr", 0.9663, 0.9263, 0.8539], ["O", 0.2725, 0.7162, 0.9893], ["Nd", 0.3519, 0.8751, 0.8614], ["Zr", 0.3047, 0.6951, 0.3371], ["O", 0.2332, 0.2957, 0.8196], ["Nd", 0.6009, 0.4162, 0.7911], ["O", 0.7727, 0.5445, 0.8234], ["Nd", 0.7979, 0.6161, 0.5143], ["O", 0.0748, 0.975, 0.6865], ["Nd", 0.4897, 0.1359, 0.349], ["O", 0.2923, 0.5492, 0.6464], ["O", 0.7775, 0.0421, 0.4875], ["Zr", 0.0261, 0.5233, 0.2436], ["O", 0.4144, 0.7995, 0.4534], ["O", 0.7847, 0.3506, 0.6991], ["O", 0.8362, 0.9078, 0.715], ["O", 0.5235, 0.0047, 0.8058], ["O", 0.565, 0.5368, 0.6143], ["O", 0.6731, 0.7753, 0.4751], ["Zr", 0.0251, 0.79, 0.3581], ["O", 0.4886, 0.4693, 0.1486], ["O", 0.4316, 0.3219, 0.6286], ["O", 0.9463, 0.5709, 0.641], ["Zr", 0.5225, 0.4291, 0.4698], ["Zr", 0.4285, 0.6749, 0.5971], ["Nd", 0.0535, 0.2225, 0.4164], ["O", 0.2043, 0.565, 0.2636], ["O", 0.53, 0.584, 0.9169], ["O", 0.9632, 0.3658, 0.9237], ["O", 0.959, 0.616, 0.3798], ["Zr", 0.1445, 0.4192, 0.9328]]}, "structure_after_r2scan": {"lattice_angstrom": [[10.824, -0.134, 0.044], [-0.134, 11.123, -0.062], [0.044, -0.062, 11.335]], "sites_fractional": [["O", 0.0431, 0.9743, 0.4314], ["Nd", 0.605, 0.9947, 0.0208], ["Zr", 0.1055, 0.1613, 0.7377], ["Nd", 0.2659, 0.3719, 0.2275], ["O", 0.4728, 0.253, 0.9009], ["O", 0.1008, 0.5321, 0.0755], ["O", 0.1131, 0.8078, 0.8414], ["Nd", 0.6903, 0.7403, 0.8508], ["Nd", 0.6166, 0.9464, 0.6265], ["Zr", 0.4455, 0.634, 0.0378], ["O", 0.9835, 0.7022, 0.173], ["O", 0.6256, 0.1804, 0.6795], ["Zr", 0.7555, 0.3471, 0.3139], ["Zr", 0.4302, 0.1553, 0.7042], ["O", 0.2351, 0.167, 0.6061], ["O", 0.9205, 0.7851, 0.5259], ["O", 0.5407, 0.7766, 0.7214], ["O", 0.8709, 0.3382, 0.4568], ["Zr", 0.8639, 0.8373, 0.1028], ["O", 0.2802, 0.0756, 0.8108], ["Zr", 0.5378, 0.3462, 0.075], ["Nd", 0.2563, 0.9534, 0.5151], ["O", 0.6878, 0.3532, 0.9737], ["O", 0.3143, 0.0052, 0.0375], ["O", 0.6343, 0.2718, 0.4507], ["Zr", 0.774, 0.2265, 0.5747], ["O", 0.0448, 0.8927, 0.0433], ["O", 0.2892, 0.049, 0.3249], ["O", 0.4499, 0.0537, 0.5554], ["Zr", 0.9249, 0.9606, 0.5743], ["O", 0.4254, 0.7106, 0.2027], ["O", 0.1029, 0.5616, 0.8419], ["Zr", 0.199, 0.9833, 0.18], ["O", 0.9467, 0.1499, 0.609], ["O", 0.633, 0.2583, 0.2034], ["O", 0.4033, 0.2174, 0.1307], ["Nd", 0.7719, 0.5386, 0.0303], ["O", 0.5964, 0.9943, 0.2439], ["O", 0.0711, 0.3387, 0.684], ["O", 0.1739, 0.2689, 0.0469], ["O", 0.7133, 0.7259, 0.1167], ["Zr", 0.0918, 0.7033, 0.9973], ["O", 0.008, 0.0969, 0.8879], ["O", 0.0561, 0.3431, 0.2463], ["O", 0.3513, 0.4568, 0.0377], ["Nd", 0.1327, 0.6882, 0.6659], ["O", 0.8546, 0.1878, 0.2882], ["O", 0.8514, 0.4332, 0.1818], ["Nd", 0.6083, 0.6921, 0.3017], ["O", 0.4396, 0.5851, 0.4177], ["O", 0.9066, 0.7167, 0.9517], ["Zr", 0.3136, 0.1793, 0.9669], ["O", 0.1956, 0.3487, 0.4466], ["O", 0.179, 0.8202, 0.2527], ["O", 0.3152, 0.8082, 0.66], ["O", 0.521, 0.8118, 0.9765], ["O", 0.6759, 0.5039, 0.3857], ["O", 0.784, 0.908, 0.9438], ["Nd", 0.9585, 0.2171, 0.0861], ["O", 0.0718, 0.0985, 0.2071], ["O", 0.8119, 0.0254, 0.1211], ["O", 0.8467, 0.8633, 0.291], ["O", 0.1612, 0.7495, 0.4652], ["O", 0.4242, 0.3412, 0.3513], ["Zr", 0.241, 0.3758, 0.6077], ["Zr", 0.9389, 0.4525, 0.7693], ["Zr", 0.7689, 0.0262, 0.2935], ["Zr", 0.9683, 0.9226, 0.857], ["O", 0.2845, 0.7012, 0.9776], ["Nd", 0.3502, 0.8724, 0.8534], ["Zr", 0.2993, 0.7011, 0.3377], ["O", 0.2415, 0.2988, 0.8234], ["Nd", 0.608, 0.4042, 0.7842], ["O", 0.7859, 0.5499, 0.8181], ["Nd", 0.795, 0.6055, 0.539], ["O", 0.0693, 0.9708, 0.6895], ["Nd", 0.4774, 0.146, 0.3329], ["O", 0.297, 0.5545, 0.6222], ["O", 0.7663, 0.0375, 0.49], ["Zr", 0.0149, 0.5224, 0.2407], ["O", 0.4053, 0.8105, 0.4448], ["O", 0.795, 0.3586, 0.6918], ["O", 0.8237, 0.8992, 0.7211], ["O", 0.5151, 0.0133, 0.8091], ["O", 0.5797, 0.538, 0.6177], ["O", 0.6364, 0.7543, 0.5024], ["Zr", 0.0086, 0.783, 0.3623], ["O", 0.5725, 0.5132, 0.1434], ["O", 0.4317, 0.331, 0.6269], ["O", 0.9698, 0.5612, 0.6351], ["Zr", 0.52, 0.4283, 0.4753], ["Zr", 0.4545, 0.6917, 0.5834], ["Nd", 0.0437, 0.2058, 0.4028], ["O", 0.1934, 0.5566, 0.2952], ["O", 0.5639, 0.5724, 0.9137], ["O", 0.9837, 0.3683, 0.9277], ["O", 0.9303, 0.6106, 0.3739], ["Zr", 0.1707, 0.4261, 0.9412]]}, "run_times": ["r²SCAN and HSE06 on the channel's crystal in our DFT code (4 atoms): 11 s on 16 vCPUs (Intel Xeon).", "melt, quench and vibrations of the glass with PET-MAD, 6 runs (98 atoms): 2,039 to 2,282 s each on 4 vCPUs (AMD EPYC).", "r²SCAN relaxation of the glass in our DFT code, 6 runs (98 atoms): 210 to 508 s each on 16 vCPUs (AMD EPYC, Intel Xeon).", "levels of the glass in our DFT code, once with HSE06 and twice with dielectric-dependent PBE0, 6 runs (98 atoms): 217 to 545 s each on 16 vCPUs (AMD EPYC, Intel Xeon).", "melt and quench of the insulator on the channel with PET-MAD, 10 runs (275 atoms): 1,244 to 3,643 s each on 16 vCPUs (AMD EPYC).", "r²SCAN relaxation of the stack in our DFT code, 10 runs (365 atoms): 394 to 946 s each on 16 vCPUs (AMD EPYC, Intel Xeon)."]}